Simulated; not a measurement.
{"formula": "TlBiTe2", "space_group": "R-3m", "property": "relaxed structure and ground state", "method": {"name": "optB88-vdW", "program": "VASP 6.6.1", "in_general": "The crystal is relaxed with density functional theory in VASP, a plane-wave PAW code, using optB88-vdW, a nonlocal van der Waals functional, with spin. DFT starts from a learned potential's guess (PET-MAD or PET-OMat) where that lies near the starting structure, and from the starting structure too where the guess goes far. A few collinear magnetic orders are tried wherever a moment survives, and the relaxation keeps the starting symmetry unless such an order lowers it. All this is at 0 K, for perfectly ordered crystals, without zero-point energy, spin–orbit coupling or a Hubbard U. VASP gives the energies, forces and stresses, and our own optimiser moves the atoms and the cell, with the stress corrected for the finite cutoff.", "caveats": ["Spin–orbit coupling, which is left out, may narrow or close this gap. In our tests on 266 insulators with bismuth, pooled over methods from PBE and r²SCAN to hybrids and G₀W₀, it took 0.45 eV off the gap in the median, and up to 1.7."]}, "structure": {"cell": {"a": 4.576, "c": 23.722}, "sites": [["Tl", "3a", 0, 0, 0], ["Bi", "3b", 0, 0, 0.5], ["Te", "6c", 0, 0, 0.2418]], "relaxed_in": "optB88-vdW", "starting_structure": "a calculated one from the Materials Project", "before_relaxation": {"space_group": "R-3m", "cell": {"a": 4.553, "c": 23.891}, "sites": [["Tl", "3a", 0, 0, 0], ["Bi", "3b", 0, 0, 0.5], ["Te", "6c", 0, 0, 0.2407]]}}, "values": {"volume_Å3_per_atom": 35.85, "density_g_per_cm3": 7.74, "formation_energy_eV_per_atom": -0.305, "band_gap_eV": 0.39, "least_direct_gap_eV": 0.42, "magnetic_order": "none"}, "measured": ["Measured at an unlisted temperature: a = 4.527 Å and c = 23.118 Å (Hockings and White, Acta Crystallographica 14, 328, 1961; COD 2310403). The relaxed volume is 4.8% larger. Only the cell is compared, since that entry's coordinates are uncertain."], "notes_on_the_results": {"notes": ["Relaxed TlBiTe₂: space group R-3m, 4 atoms in the primitive cell, 35.85 Å³ per atom, 7.74 g/cm³", "Neighbours: Tl has 6 Te at 3.42 Å [TlTe₆ octahedron, angles 84 to 96°]. Bi has 6 Te at 3.19 Å [BiTe₆ octahedron]. Te has 3 Bi at 3.19 Å and 3 Tl at 3.42 Å.", "Formation energy: −0.305 eV per atom, from hcp Tl (space group P6_3/mmc), rhombohedral Bi (space group R-3m) and trigonal Te (space group P3_121).", "Magnetism: no moments survive from a start with parallel spins.", "Band gap (optB88-vdW): 0.39 eV, indirect, from a point near k = (0.13, 0, 1.14) to Γ. The least direct gap is 0.42 eV, at Γ. Spin–orbit coupling, which is left out, may narrow or close this gap. In our tests on 266 insulators with bismuth, pooled over methods from PBE and r²SCAN to hybrids and G₀W₀, it took 0.45 eV off the gap in the median, and up to 1.7. Here k is in the reciprocal axes of the conventional cell."]}, "run_times": {"this_calculation": ["VASP, optB88-vdW single point (4 atoms, 32 k-points, spin-polarised, light settings): 21 s on 16 vCPUs (Intel Xeon).", "The learned potential PET-OMat, finite-difference Hessian to precondition DFT's relaxation, 2 runs (4 atoms): 10 to 12 s each on 4 vCPUs (Intel Xeon).", "VASP, optB88-vdW relaxation, 2 runs (4 atoms): 1.8 min (196 k-points, 3 steps) and 3.1 min (64 k-points, 4 steps) on 16 vCPUs (AMD EPYC).", "VASP, optB88-vdW single point with band energies (4 atoms, 196 k-points, bands at 165 k-points): 86 s on 16 vCPUs (Intel Xeon).", "Together these used 1.8 vCPU-hours."]}}